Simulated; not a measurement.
{"formula": "PuB4", "space_group": "P4/mbm", "property": "altermagnetism and spin splitting", "method": {"name": "r²SCAN", "program": "dft", "known_error": "Its classing of a given order agreed with a second analysis for all 137 antiferromagnets in our tests, so it is as sure as the calculated order and structure."}, "notes": ["These values belong to the calculated collinear order, which may well not be the real one, and another order would have others.", "In the calculated order, spins are opposed in half of the Pu–Pu pairs at 3.67 Å and in all at 3.76 Å. The real crystal's pattern can be another.", "The values leave out spin–orbit coupling.", "The remaining notes are on the crystal's structure and ground state.", "A partly filled 5f shell has several states in r²SCAN, and a calculation can end in one that is up to 0.1 eV per atom above the lowest, with another gap and another ranking of the magnetic orders. In our tests, r²SCAN's volumes for metals with moments on plutonium ran from 6% too small to 10% too large.", "The moments on plutonium are the spins alone, without the orbital moment, which opposes the spin and is usually as large or larger. The real moments on plutonium, and their order, may be quite different, and in many such metals they vanish. With five 5f electrons plutonium's real moment is about 1 μB at most, and with six it is zero, so a larger spin here doesn't mean a larger real moment.", "DFT can miss strong correlation in the 5f bands of plutonium, so the real states at the Fermi level may be quite different.", "r²SCAN can give a metal moments that are too large, or that the real one lacks, and can choose the wrong order."], "caution": "The crystal's structure or ground state is in some doubt; see the notes after the results.", "values": {"is_altermagnet": false, "largest_spin_moment_within_a_sphere_μB": 4.5, "best_other_order_less_best_altermagnet_meV_per_magnetic_atom": -147}, "structure": {"cell": {"a": 7.116, "c": 4.039}, "sites": [["Pu", "4g", 0.1867, 0.6867, 0], ["B", "4e", 0, 0, 0.2019], ["B", "4h", 0.4123, 0.9123, 0.5], ["B", "8j", 0.038, 0.1765, 0.5]], "relaxed_in": "r²SCAN", "starting_structure": "a measured one from the Crystallography Open Database"}, "ground_state": {"method": "r²SCAN", "program": "dft", "energy_above_hull_meV_per_atom": 0, "magnetic_order": "antiferromagnetic"}, "notes_on_the_results": {"notes": ["It isn't an altermagnet, since a translation takes one spin's atoms to the other's, which makes the two spins' bands the same at every k-point. Of the orders that were searched, the best altermagnet lies 147 meV per Pu higher. That compares the best order of each sort on the structure and k-points of the search's rougher runs, and so leaves out what each gains by relaxing.", "The remaining notes are on the crystal's structure and ground state.", "In its magnetic order, a distortion shifts atoms by up to 0.01 Å, which is averaged out in the structure that is given."]}}